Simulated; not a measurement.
{"formula": "AgS3Br", "space_group": "P-1", "property": "band gap", "method": {"name": "HSE06, without phonons or spin–orbit coupling, but for the values that name the coupling", "program": "dft", "known_error": "In our tests on 80 compounds of Cu or Ag, HSE06 missed the measured gap by 0.35 eV on average, and was usually too narrow."}, "notes": ["HSE06's band edges were sought on its k-mesh, at points where the ground state's bands lie at or near their edges, and where its own levels pointed to a narrower gap. So a place that symmetry doesn't fix is usually taken from those bands, and is only rough.", "Coordinates of k are in the reciprocal axes of the conventional cell."], "caution": "The crystal's structure or ground state is in some doubt; see the notes after the results.", "structure": {"cell": {"a": 4.39, "b": 4.371, "c": 13.678, "alpha": 91.93, "beta": 102.58, "gamma": 85.82}, "sites": [["Ag", "2i", 0.2301, 0.2267, -0.0007], ["S", "2i", 0.0784, 0.8788, 0.7049], ["S", "2i", 0.2812, 0.389, 0.3606], ["S", "2i", 0.3331, 0.9135, 0.5952], ["Br", "2i", 0.354, 0.7333, 0.1234]], "relaxed_in": "r²SCAN+rVV10", "starting_structure": "a calculated one from the Alexandria database"}, "values": {"band_gap_eV": 2.44, "gap_type": "indirect", "valence_top_at": "near k = (0.4, 0.52, −0.59)", "conduction_bottom_at": "Γ", "least_direct_gap_eV": 2.92, "least_direct_gap_at": "Γ", "band_gap_with_spin_orbit_eV": 2.44}, "ground_state": {"method": "r²SCAN+rVV10", "program": "dft", "energy_above_hull_meV_per_atom": 56, "band_gap_eV": 1.68, "magnetic_order": "none"}, "notes_on_the_results": {"notes": ["Spin–orbit coupling doesn't change the gap in r²SCAN on this structure, and so is taken not to change HSE06's.", "The remaining notes are on the crystal's structure and ground state.", "The crystal's relaxation moved far from the starting structure."]}, "run_times": {"this_property": ["HSE06 single point with band energies (10 atoms, 50 k-points, bands at 8 k-points): 14 s on 16 vCPUs (AMD EPYC).", "r²SCAN single point (10 atoms, 48 k-points): 12 s on 4 vCPUs (Intel Xeon).", "r²SCAN single point (10 atoms, 168 k-points): 8 s on 16 vCPUs (Intel Xeon).", "r²SCAN single point with band energies (10 atoms, 48 k-points, bands at 135 k-points): 9 s on 16 vCPUs (Intel Xeon).", "r²SCAN single point with band energies, 2 runs (10 atoms, 48 k-points): 12 s (bands at 15 k-points) and 13 s (bands at 22 k-points) on 4 vCPUs (Intel Xeon).", "r²SCAN+SOC single point with band energies (10 atoms, 48 k-points, with a search for the band edges over many further k-points): 16 s on 16 vCPUs (Intel Xeon).", "Together these used 15 vCPU-minutes.", "Of these, the runs added for a study of the band edges with spin–orbit coupling (methods run: r²SCAN, r²SCAN+SOC) used 11 vCPU-minutes.", "A calculation may also rest on runs that weren't added for it."]}}